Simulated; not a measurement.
{"formula": "Li3BiO4", "space_group": "P4_2/mnm", "property": "elastic stiffness", "method": {"name": "r²SCAN, from the stresses under strains of about 1% with the atoms relaxed, at 0 K", "program": "dft", "known_error": "In our tests of r²SCAN on semiconductors and insulators without moments, the bulk modulus was typically 6% from the measured one (167 crystals), and the shear modulus 4%, mostly too high (57)."}, "notes": ["The constants are the independent ones, in Voigt's notation, with x along a and y in the plane of a and b.", "The first three moduli are a polycrystal's, as Hill's means of Reuss's and Voigt's bounds, and they give the sound speeds and the Debye temperature. The hydrostatic bulk modulus is a single crystal's, in the limit of zero pressure. The minimum conductivity is Cahill's estimate of what vibrations alone would carry in the same solid fully disordered, at high temperature, and isn't the crystal's.", "An elastically stable crystal can still have unstable vibrations.", "The values leave out spin–orbit coupling.", "The remaining notes are on the crystal's structure and ground state.", "The gap in r²SCAN is typically 20 to 30% too narrow, by our tests."], "values": {"bulk_modulus_GPa": 91.8, "shear_modulus_GPa": 60.7, "young_modulus_GPa": 149, "poisson_ratio": 0.23, "elastically_stable": true, "elastic_constants_GPa": {"C11": 120, "C12": 73.3, "C13": 51.0, "C33": 265, "C44": 79.1, "C66": 73.5}, "density_g_per_cm3": 6.08, "hydrostatic_bulk_modulus_GPa": 88.6, "bulk_modulus_bounds_GPa": [88.6, 95.1], "shear_modulus_bounds_GPa": [53.1, 68.3], "universal_anisotropy_index": 1.5, "bulk_over_shear_modulus": 1.51, "young_moduli_along_x_y_z_GPa": [73.5, 73.5, 238], "linear_compressibilities_along_x_y_z_per_TPa": [4.65, 4.65, 1.98], "longitudinal_sound_speed_km_per_s": 5.33, "transverse_sound_speed_km_per_s": 3.16, "mean_sound_speed_km_per_s": 3.5, "debye_temperature_K": 483, "minimum_lattice_thermal_conductivity_W_per_m_K": 1.4}, "structure": {"cell": {"a": 8.711, "c": 4.233}, "sites": [["Li", "4f", 0.131, 0.131, 0], ["Li", "8i", 0.1028, 0.6121, 0], ["Bi", "4f", 0.3661, 0.3661, 0], ["O", "4g", 0.1242, 0.8758, 0], ["O", "4g", 0.3878, 0.6122, 0], ["O", "8i", 0.1329, 0.379, 0]], "relaxed_in": "r²SCAN", "starting_structure": "a calculated one from the Materials Project"}, "ground_state": {"method": "r²SCAN", "program": "dft", "energy_above_hull_meV_per_atom": 0, "magnetic_order": "none"}, "run_times": {"this_property": ["r²SCAN relaxation in a fixed cell for the elastic constants, 5 runs (32 atoms, 72 k-points): from 14 s (2 steps) to 23 s (5 steps) on 16 vCPUs (AMD EPYC), summing to 94 s."]}}